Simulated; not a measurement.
{"formula": "Nb3Bi", "space_group": "Pm-3n", "property": "Raman spectrum", "method": {"name": "harmonic modes at Γ, from force constants by perturbation theory in r²SCAN", "program": "The DFT code, with our own scripts for the modes and their symmetries", "known_error": "In our tests on 8 metals, half of 23 measured Raman lines were met within 2.1%, but three were 13 to 15% off."}, "notes": ["The lines' areas aren't calculated.", "The k-points can move a metal's low modes far: in our tests a denser mesh raised one by half in one metal, and made a large imaginary one real in another.", "The vibrations are calculated without spin–orbit coupling, which can shift them with such heavy atoms."], "caution": "Some of these results are doubtful; see the notes after them.", "values": {"lines_allowed_by_symmetry": 2, "strongest_line_cm-1": null, "strongest_line_percent_of_area": null, "strongest_line_efficiency_1e-9_per_cm_per_sr": null, "total_efficiency_1e-9_per_cm_per_sr": null, "lines": [{"frequency_cm-1": 163, "symmetry": "T2g", "kinetic_energy_and_motion": "Nb 100%"}, {"frequency_cm-1": 209, "symmetry": "Eg", "kinetic_energy_and_motion": "Nb 100%"}], "optical_modes_by_where_symmetry_allows_them": {"Raman": "Eg + T2g", "infrared": "2T1u", "neither Raman nor infrared": "A2g + T1g + 2T2u"}}, "structure": {"cell": {"a": 5.354}, "sites": [["Nb", "6c", 0.25, 0, 0.5], ["Bi", "2a", 0, 0, 0]], "relaxed_in": "r²SCAN", "starting_structure": "a calculated one from the Materials Project"}, "ground_state": {"method": "r²SCAN", "program": "dft", "energy_above_hull_meV_per_atom": 0, "magnetic_order": "none"}, "notes_on_the_results": {"notes": ["In r²SCAN the crystal has no gap, so any laser would be in resonance.", "A separate calculation of its harmonic spectrum, by frozen waves, found no imaginary mode at its own wavevectors."]}, "run_times": {"this_property": ["r²SCAN DFPT Γ-point phonons with their ground state (8 atoms, 9×9×9 k-mesh): 2.7 min on 16 vCPUs (AMD EPYC)."]}}